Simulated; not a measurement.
{"formula": "CsRbGa2As2O7", "space_group": "Imm2", "property": "band gap", "method": {"name": "HSE06, without phonons or spin–orbit coupling, but for the values that name the coupling", "program": "dft", "known_error": "In our tests on crystals other than halides to which it gave 4 to 6 eV, HSE06 missed 14 measured band gaps by 0.4 eV on average, nearly always too narrow, and 28 edges of absorption by as much, either way."}, "notes": ["HSE06's band edges were sought on its k-mesh, at points where the ground state's bands lie at or near their edges, and where its own levels pointed to a narrower gap. So a place that symmetry doesn't fix is usually taken from those bands, and is only rough.", "Coordinates of k are in the reciprocal axes of the conventional cell."], "structure": {"cell": {"a": 5.493, "b": 10.025, "c": 9.123}, "sites": [["Cs", "2a", 0, 0, 0], ["Rb", "2b", 0, 0.5, 0.1634], ["Ga", "4d", 0, 0.1647, 0.3984], ["As", "4d", 0, 0.2893, 0.7224], ["O", "2a", 0, 0, 0.3193], ["O", "4d", 0, 0.1526, 0.6], ["O", "8e", 0.2412, 0.2316, 0.835]], "relaxed_in": "r²SCAN", "starting_structure": "a calculated one from the Open Quantum Materials Database"}, "values": {"band_gap_eV": 4.81, "gap_type": "indirect", "valence_top_at": "zone-boundary point k = (0.5, 0, 0.5)", "conduction_bottom_at": "near k = (0, 0, 0.82)", "least_direct_gap_eV": 4.91, "least_direct_gap_at": "near k = (0, 0, 0.82)", "band_gap_with_spin_orbit_eV": 4.81}, "ground_state": {"method": "r²SCAN", "program": "dft", "energy_above_hull_meV_per_atom": 9, "band_gap_eV": 3.99, "magnetic_order": "none"}, "notes_on_the_results": {"notes": ["Spin–orbit coupling doesn't change the gap in r²SCAN on this structure, and so is taken not to change HSE06's."]}, "run_times": {"this_property": ["HSE06 single point with band energies (13 atoms, 24 k-points, bands at 2 k-points): 20 s on 16 vCPUs (Intel Xeon).", "r²SCAN+SOC single point with band energies (13 atoms, 45 k-points, with a search for the band edges over many further k-points): 59 s on 16 vCPUs (Intel Xeon).", "Together these used 21 vCPU-minutes.", "Of these, the runs added for a study of the band edges with spin–orbit coupling (methods run: r²SCAN+SOC) used 16 vCPU-minutes.", "A calculation may also rest on runs that weren't added for it."]}}